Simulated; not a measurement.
{"material": "amorphous Ta₀.₇Sr₀.₃O₂.₀₅ on Ge", "family": "amorphous insulators on silicon, germanium and other cubic channels", "design": {"channel": "Ge", "host": "Ta", "guest": "Sr", "share": 0.3, "nitrogen": 0}, "what": "one cell of amorphous Ta₀.₇Sr₀.₃O₂.₀₅", "formula": "Sr10Ta22O65", "method": "Quenched from the melt with the learned potential PET-MAD, which also gave the vibrations, and relaxed with its cell in r²SCAN (our DFT code). The gap with vibrations is from one snapshot, so its difference from the gap at rest is noisy. A gap is at Γ. It passes over one filled level for every 20 anions, and up to as many empty ones that are spread over fewer than ten atoms. The optical permittivity is from r²SCAN in VASP.", "check_against_measurements": {"summary": "This method failed its check, against internal photoemission from one group on 12 channels and photoemission from seven groups on silicon. Between channels, a change in the insulator's conduction edge over the channel's valence edge was 0.68 eV off (root mean square), where 0.5 was allowed and predicting no change gives 0.70. A change of insulator was 0.69 eV off for electrons, against 0.64, and 0.87 for holes, against 0.92. Without silica, both were about twice as far off as predicting no change. Against internal photoemission, the conduction edges of insulators other than silica lay 0.5 eV too low on silicon, on average, and 0.5 eV too high on germanium. Barriers for holes were 0.7 eV too high on average, and Al₂O₃'s and HfO₂'s on silicon 0.9 to 2.3 eV too high. Nine of the alloy channels weren't compared, SiGe among them. The channel's gap, which the barrier for electrons subtracts, is unchecked, as are the density, the permittivity and the bonds.", "properties": {}}, "caveats": ["By our own rule, a cell is partly crystallised if its cations' strongest Bragg peak is over half a perfect crystal's. Glassy ones have 0.15 to 0.4 of it, and some lie between.", "The hybrid's gaps of these glasses can miss those of real films by about 2 eV either way. Silica's is 9.9 eV against a measured 8.9 (Afanas'ev and Stesmans, 2000)."], "quench_ps": 13.8, "partly_crystallised": false, "density_g_cm3": 6.535, "optical_permittivity_zz": 3.531, "gap_ev": {"r2scan": 4.292, "hse06": 5.377, "dielectric_dependent_pbe0": 6.455, "dielectric_dependent_pbe0_with_vibrations": 6.089}, "cations": {"Sr": {"anions_around": 7.2, "median_bond_angstrom": 2.592}, "Ta": {"anions_around": 5.636, "median_bond_angstrom": 1.954}}, "largest_force_left_ev_angstrom": 0.024, "structure_from_learned_potential": {"lattice_angstrom": [[11.522, 0.0, 0.0], [0.0, 11.522, 0.0], [0.0, 0.0, 11.522]], "sites_fractional": [["O", 0.8533, 0.0616, 0.8397], ["Sr", 0.1337, 0.2419, 0.9685], ["Sr", 0.8572, 0.8258, 0.9419], ["Sr", 0.508, 0.2042, 0.9484], ["O", 0.9168, 0.3268, 0.5719], ["O", 0.6356, 0.8081, 0.0402], ["O", 0.0608, 0.5997, 0.0219], ["Ta", 0.8078, 0.21, 0.9127], ["O", 0.1835, 0.083, 0.4567], ["Ta", 0.6464, 0.6483, 0.1019], ["O", 0.7559, 0.8704, 0.7372], ["O", 0.6497, 0.5434, 0.8403], ["Sr", 0.8953, 0.1678, 0.4372], ["O", 0.0598, 0.3733, 0.1104], ["O", 0.4901, 0.7212, 0.1675], ["O", 0.2435, 0.7034, 0.3009], ["O", 0.3342, 0.5364, 0.7003], ["Ta", 0.5282, 0.8993, 0.153], ["O", 0.1532, 0.9442, 0.2915], ["O", 0.8105, 0.4428, 0.2046], ["O", 0.5732, 0.2452, 0.4525], ["Sr", 0.5473, 0.8416, 0.8385], ["O", 0.5268, 0.6898, 0.6852], ["Ta", 0.1283, 0.5776, 0.8677], ["O", 0.7054, 0.665, 0.2424], ["Ta", 0.7886, 0.0799, 0.1625], ["Ta", 0.1319, 0.6579, 0.1568], ["O", 0.8204, 0.446, 0.7241], ["O", 0.457, 0.412, 0.8762], ["Ta", 0.8055, 0.5199, 0.8802], ["O", 0.6617, 0.5049, 0.4378], ["O", 0.9028, 0.1951, 0.0703], ["O", 0.2112, 0.7168, 0.9278], ["O", 0.8593, 0.67, 0.791], ["Ta", 0.4223, 0.2018, 0.4767], ["Ta", 0.0403, 0.9695, 0.1734], ["O", 0.2869, 0.5788, 0.1252], ["O", 0.3092, 0.1543, 0.8796], ["O", 0.1485, 0.2741, 0.6482], ["Ta", 0.3901, 0.4817, 0.0172], ["O", 0.4029, 0.898, 0.2648], ["O", 0.6542, 0.9885, 0.2128], ["O", 0.5556, 0.4802, 0.6329], ["Ta", 0.8516, 0.7323, 0.6409], ["Ta", 0.2542, 0.4185, 0.6191], ["Ta", 0.1729, 0.8342, 0.8182], ["Ta", 0.9218, 0.3296, 0.1814], ["O", 0.1211, 0.7044, 0.7313], ["O", 0.3724, 0.3408, 0.0841], ["Ta", 0.2911, 0.9506, 0.3839], ["O", 0.1138, 0.4786, 0.7069], ["O", 0.9897, 0.086, 0.6197], ["O", 0.4715, 0.6777, 0.4318], ["O", 0.2149, 0.4797, 0.4805], ["O", 0.7727, 0.2137, 0.2571], ["Ta", 0.8473, 0.0022, 0.6865], ["Ta", 0.9728, 0.3788, 0.7102], ["O", 0.8813, 0.9577, 0.0917], ["O", 0.3308, 0.1202, 0.6262], ["O", 0.419, 0.0412, 0.4376], ["O", 0.4123, 0.4946, 0.2988], ["O", 0.9935, 0.3124, 0.3228], ["O", 0.5492, 0.5109, 0.0922], ["Sr", 0.6857, 0.3125, 0.6198], ["Ta", 0.4883, 0.5537, 0.7804], ["Ta", 0.1508, 0.1108, 0.6091], ["O", 0.1804, 0.9882, 0.7181], ["O", 0.3374, 0.8876, 0.8282], ["O", 0.9796, 0.4945, 0.8612], ["O", 0.9598, 0.2608, 0.823], ["O", 0.7571, 0.0909, 0.5953], ["O", 0.4456, 0.636, 0.9144], ["O", 0.9291, 0.0484, 0.2729], ["O", 0.5112, 0.0476, 0.7878], ["O", 0.0517, 0.5843, 0.2699], ["O", 0.1183, 0.0692, 0.085], ["Ta", 0.3543, 0.0465, 0.7738], ["Sr", 0.6004, 0.3743, 0.2781], ["Sr", 0.8533, 0.5692, 0.3633], ["O", 0.7014, 0.1329, 0.0247], ["O", 0.7174, 0.7076, 0.5472], ["O", 0.2708, 0.8481, 0.4977], ["O", 0.3821, 0.3246, 0.5902], ["O", 0.2371, 0.4714, 0.9197], ["O", 0.9427, 0.638, 0.5488], ["O", 0.0471, 0.8906, 0.8889], ["Ta", 0.3955, 0.6485, 0.2859], ["Sr", 0.2036, 0.3858, 0.2774], ["O", 0.4724, 0.9848, 0.0386], ["Sr", 0.1436, 0.6815, 0.5056], ["O", 0.8031, 0.3776, 0.9623], ["Ta", 0.5842, 0.6096, 0.5337], ["O", 0.685, 0.2417, 0.8195], ["O", 0.0629, 0.8049, 0.1369], ["O", 0.9339, 0.8706, 0.6089], ["O", 0.7865, 0.6269, 0.0124], ["O", 0.3485, 0.2572, 0.3523]]}, "structure_after_r2scan": {"lattice_angstrom": [[11.024, 0.264, 0.027], [0.264, 11.583, 0.255], [0.027, 0.255, 11.747]], "sites_fractional": [["O", 0.8425, 0.0565, 0.8423], ["Sr", 0.1347, 0.2707, 0.973], ["Sr", 0.8941, 0.8092, 0.9615], ["Sr", 0.4962, 0.2057, 0.9558], ["O", 0.9047, 0.319, 0.577], ["O", 0.6542, 0.7908, 0.0525], ["O", 0.0383, 0.6098, 0.0187], ["Ta", 0.8075, 0.1991, 0.9141], ["O", 0.2038, 0.1039, 0.4429], ["Ta", 0.6752, 0.6238, 0.129], ["O", 0.774, 0.8493, 0.7502], ["O", 0.6552, 0.5707, 0.8404], ["Sr", 0.8581, 0.1649, 0.4378], ["O", 0.0396, 0.3713, 0.1271], ["O", 0.507, 0.7046, 0.1778], ["O", 0.2311, 0.714, 0.2911], ["O", 0.3385, 0.523, 0.6947], ["Ta", 0.5479, 0.8786, 0.1583], ["O", 0.1729, 0.9673, 0.2747], ["O", 0.7694, 0.4699, 0.1868], ["O", 0.5995, 0.2293, 0.4623], ["Sr", 0.5582, 0.8266, 0.8526], ["O", 0.5056, 0.694, 0.6867], ["Ta", 0.1044, 0.5842, 0.8589], ["O", 0.7343, 0.6793, 0.256], ["Ta", 0.7815, 0.08, 0.1615], ["Ta", 0.1203, 0.6614, 0.1469], ["O", 0.8225, 0.453, 0.7299], ["O", 0.4648, 0.4171, 0.8874], ["Ta", 0.8122, 0.514, 0.8882], ["O", 0.6488, 0.5095, 0.4402], ["O", 0.896, 0.2014, 0.0688], ["O", 0.1632, 0.7409, 0.9237], ["O", 0.9162, 0.6541, 0.801], ["Ta", 0.439, 0.1949, 0.474], ["Ta", 0.0472, 0.9839, 0.1629], ["O", 0.2742, 0.5828, 0.1163], ["O", 0.3046, 0.1608, 0.8661], ["O", 0.1478, 0.2737, 0.6402], ["Ta", 0.3931, 0.4906, 0.0212], ["O", 0.4193, 0.8687, 0.2812], ["O", 0.6622, 0.9775, 0.2217], ["O", 0.5685, 0.4843, 0.6489], ["Ta", 0.8648, 0.7191, 0.6501], ["Ta", 0.2548, 0.4178, 0.614], ["Ta", 0.1721, 0.8363, 0.7938], ["Ta", 0.8838, 0.3397, 0.1723], ["O", 0.1512, 0.7006, 0.7158], ["O", 0.3505, 0.3478, 0.0838], ["Ta", 0.3046, 0.9567, 0.3788], ["O", 0.1064, 0.4765, 0.7049], ["O", 0.9982, 0.0738, 0.6023], ["O", 0.4526, 0.6813, 0.4502], ["O", 0.2088, 0.4847, 0.4786], ["O", 0.7455, 0.2235, 0.2359], ["Ta", 0.8663, 0.9822, 0.6995], ["Ta", 0.9719, 0.3692, 0.7079], ["O", 0.8846, 0.9689, 0.0843], ["O", 0.3519, 0.1147, 0.6192], ["O", 0.4408, 0.0405, 0.4218], ["O", 0.4007, 0.5129, 0.3031], ["O", 0.9282, 0.3345, 0.3241], ["O", 0.5461, 0.5071, 0.0996], ["Sr", 0.6806, 0.3069, 0.6351], ["Ta", 0.4853, 0.5586, 0.7846], ["Ta", 0.1588, 0.1153, 0.5933], ["O", 0.1958, 0.9933, 0.7034], ["O", 0.3363, 0.8877, 0.8322], ["O", 0.9912, 0.4576, 0.88], ["O", 0.9567, 0.2491, 0.8205], ["O", 0.7622, 0.074, 0.6144], ["O", 0.4268, 0.6373, 0.9136], ["O", 0.9297, 0.062, 0.2653], ["O", 0.5214, 0.0383, 0.803], ["O", 0.0455, 0.5829, 0.2619], ["O", 0.1206, 0.0736, 0.0602], ["Ta", 0.3603, 0.0468, 0.7741], ["Sr", 0.5742, 0.374, 0.2883], ["Sr", 0.861, 0.5389, 0.3797], ["O", 0.6928, 0.1248, 0.0236], ["O", 0.718, 0.6997, 0.5675], ["O", 0.263, 0.8636, 0.4952], ["O", 0.3908, 0.3226, 0.5769], ["O", 0.2317, 0.4948, 0.915], ["O", 0.9495, 0.6217, 0.5544], ["O", 0.0161, 0.9018, 0.8069], ["Ta", 0.3943, 0.6683, 0.2993], ["Sr", 0.2099, 0.3985, 0.2732], ["O", 0.4727, 0.9659, 0.0519], ["Sr", 0.1433, 0.6935, 0.4966], ["O", 0.7915, 0.3762, 0.9718], ["Ta", 0.5815, 0.6116, 0.5442], ["O", 0.6767, 0.2503, 0.8303], ["O", 0.0609, 0.8192, 0.1323], ["O", 0.9369, 0.8519, 0.5946], ["O", 0.7987, 0.6192, 0.0113], ["O", 0.3814, 0.2697, 0.3458]]}, "run_times": ["r²SCAN and HSE06 on the channel's crystal in our DFT code (8 atoms): 44 s on 16 vCPUs (Intel Xeon).", "melt, quench and vibrations of the glass with PET-MAD, 6 runs (97 atoms): 880 to 2,720 s each on 4 vCPUs (AMD EPYC, Intel Xeon).", "r²SCAN relaxation of the glass in our DFT code, 6 runs (97 atoms): 278 to 784 s each on 16 vCPUs (AMD EPYC, Intel Xeon).", "levels of the glass in our DFT code, once with HSE06 and twice with dielectric-dependent PBE0, 6 runs (97 atoms): 227 to 385 s each on 16 vCPUs (AMD EPYC, Intel Xeon).", "melt and quench of the insulator on the channel with PET-MAD, 10 runs (226 atoms): 531 to 2,724 s each on 16 vCPUs (AMD EPYC, Intel Xeon).", "r²SCAN relaxation of the stack in our DFT code, 10 runs (226 atoms): 193 to 867 s each on 16 vCPUs (AMD EPYC, Intel Xeon)."]}